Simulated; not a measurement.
{"material": "amorphous Al₀.₅La₀.₅O₁.₂₉N₀.₁₄ on GaN", "family": "amorphous insulators on GaN and silicon carbide", "design": {"channel": "GaN", "host": "Al", "guest": "La", "share": 0.5, "nitrogen": 0.1}, "what": "one cell of amorphous Al₀.₅La₀.₅O₁.₂₉N₀.₁₄", "formula": "Al22La22N6O57", "method": "Quenched from the melt with the learned potential PET-MAD, which also gave the vibrations, and relaxed with its cell in r²SCAN (our DFT code). The gap with vibrations is from one snapshot, so its difference from the gap at rest is noisy. A gap is at Γ. It passes over one filled level for every 20 anions, and up to as many empty ones that are spread over fewer than ten atoms. The optical permittivity is from r²SCAN in VASP.", "check_against_measurements": {"summary": "Barriers for holes were compared with 18 photoemission values from three groups, mostly of simple oxides on GaN. A change of insulator within one group's values was 0.63 eV off, against 1.03 eV for predicting no change, but among the metal oxides alone it was hardly better than predicting no change. Barriers for electrons failed the same check (1.6 eV off, no better than no change), and oxynitrides, the interface's own dipole and the other properties are unchecked.", "properties": {"barrier for holes": {"bar": "missed, with an error in a change of 0.63 eV, where 0.5 was allowed and predicting no change gives 1.03", "least_change_taken_as_resolved": "0.65 eV"}}, "failed": {"barrier for electrons": "an error in a change of 1.63 eV, against a bar of 0.50 and 1.60 for predicting no change"}}, "known_limit": "Against 12 measured cases on GaN and SiC, ten of this method's conduction edges were within about 0.8 eV, as often high as low. MgO's was about 3 eV too low, and that of an oxide of Al and Ti 1.5 eV too high. So a change in the barrier for electrons between insulators was no better than predicting none.", "caveats": ["By our own rule, a cell is partly crystallised if its cations' strongest Bragg peak is over half a perfect crystal's. Glassy ones have 0.15 to 0.4 of it, and some lie between.", "The hybrid's gaps of these glasses can miss those of real films by about 2 eV either way. Silica's is 9.9 eV against a measured 8.9 (Afanas'ev and Stesmans, 2000), and MgO's barriers on GaN are 2.3 eV for holes and 0.1 for electrons, against a measured 1.2 and 2.8 (Supardan and colleagues, 2019)."], "quench_ps": 13.8, "partly_crystallised": false, "density_g_cm3": 4.904, "optical_permittivity_zz": 3.619, "gap_ev": {"r2scan": 3.49, "hse06": 4.437, "dielectric_dependent_pbe0": 5.39, "dielectric_dependent_pbe0_with_vibrations": 5.332}, "cations": {"Al": {"anions_around": 4.045, "median_bond_angstrom": 1.781}, "La": {"anions_around": 6.773, "median_bond_angstrom": 2.515}}, "largest_force_left_ev_angstrom": 0.023, "structure_from_learned_potential": {"lattice_angstrom": [[11.648, 0.0, 0.0], [0.0, 11.648, 0.0], [0.0, 0.0, 11.648]], "sites_fractional": [["La", 0.3436, 0.4213, 0.3538], ["Al", 0.321, 0.1404, 0.5131], ["La", 0.1028, 0.8969, 0.4914], ["O", 0.181, 0.7596, 0.6346], ["Al", 0.6941, 0.5786, 0.9481], ["O", 0.9775, 0.6465, 0.7224], ["Al", 0.8883, 0.5042, 0.368], ["La", 0.4147, 0.5054, 0.9298], ["O", 0.9441, 0.1672, 0.244], ["O", 0.471, 0.8268, 0.42], ["O", 0.9575, 0.962, 0.0946], ["La", 0.6153, 0.2587, 0.9248], ["La", 0.3074, 0.2185, 0.0455], ["O", 0.5463, 0.8865, 0.1167], ["O", 0.4022, 0.5333, 0.1718], ["O", 0.2931, 0.6664, 0.9921], ["O", 0.6918, 0.8829, 0.3219], ["N", 0.4237, 0.1865, 0.6241], ["Al", 0.6529, 0.8185, 0.6695], ["La", 0.1257, 0.0259, 0.8605], ["Al", 0.0954, 0.9382, 0.1527], ["Al", 0.6861, 0.9241, 0.1748], ["O", 0.5706, 0.6484, 0.0039], ["O", 0.746, 0.8043, 0.0958], ["La", 0.7795, 0.7345, 0.4385], ["O", 0.2206, 0.2056, 0.8441], ["O", 0.2722, 0.8982, 0.8205], ["Al", 0.6019, 0.7465, 0.1098], ["La", 0.608, 0.0793, 0.6816], ["O", 0.1209, 0.7099, 0.4084], ["O", 0.1949, 0.5326, 0.75], ["La", 0.3519, 0.9742, 0.2838], ["O", 0.7964, 0.6504, 0.8699], ["N", 0.3894, 0.3817, 0.7523], ["O", 0.0303, 0.4875, 0.0306], ["O", 0.857, 0.3458, 0.6282], ["Al", 0.0544, 0.1418, 0.6187], ["O", 0.183, 0.3407, 0.2018], ["Al", 0.1577, 0.4573, 0.1083], ["La", 0.3719, 0.8304, 0.625], ["O", 0.5363, 0.0532, 0.3727], ["O", 0.7736, 0.5419, 0.0717], ["O", 0.0681, 0.0009, 0.667], ["N", 0.6507, 0.6778, 0.5958], ["La", 0.0859, 0.5884, 0.5639], ["Al", 0.5841, 0.9231, 0.4212], ["O", 0.7382, 0.2544, 0.4364], ["O", 0.0803, 0.7841, 0.1676], ["O", 0.9476, 0.6025, 0.2656], ["O", 0.6267, 0.2756, 0.7287], ["Al", 0.0854, 0.6739, 0.2705], ["La", 0.9144, 0.6975, 0.0657], ["O", 0.1931, 0.0066, 0.0548], ["O", 0.4706, 0.339, 0.0401], ["O", 0.5901, 0.6834, 0.2452], ["O", 0.3039, 0.9859, 0.4959], ["O", 0.6958, 0.3142, 0.1111], ["N", 0.5804, 0.436, 0.561], ["O", 0.183, 0.5787, 0.1999], ["La", 0.8201, 0.0496, 0.3818], ["Al", 0.5253, 0.5865, 0.5557], ["O", 0.8918, 0.5818, 0.4978], ["O", 0.2388, 0.4108, 0.9874], ["Al", 0.4628, 0.7078, 0.3252], ["La", 0.5767, 0.183, 0.2266], ["Al", 0.3537, 0.2245, 0.767], ["O", 0.5382, 0.3572, 0.3281], ["O", 0.9534, 0.1598, 0.5029], ["O", 0.6701, 0.9233, 0.5449], ["O", 0.2549, 0.4619, 0.5278], ["O", 0.7884, 0.8444, 0.7388], ["O", 0.3516, 0.7593, 0.2339], ["Al", 0.3088, 0.6497, 0.1408], ["La", 0.0984, 0.3833, 0.8427], ["Al", 0.8876, 0.0912, 0.1282], ["La", 0.8153, 0.9893, 0.899], ["O", 0.321, 0.2003, 0.3694], ["O", 0.4235, 0.0948, 0.1396], ["O", 0.176, 0.1828, 0.5435], ["La", 0.601, 0.4831, 0.1812], ["N", 0.5285, 0.8886, 0.74], ["O", 0.8695, 0.3624, 0.8607], ["O", 0.8962, 0.1632, 0.9951], ["O", 0.6272, 0.4729, 0.8682], ["O", 0.9614, 0.376, 0.3982], ["Al", 0.8703, 0.2548, 0.753], ["Al", 0.6489, 0.3808, 0.4304], ["Al", 0.8758, 0.2909, 0.4912], ["La", 0.4586, 0.9504, 0.9256], ["O", 0.7393, 0.4801, 0.3504], ["O", 0.4082, 0.6138, 0.6533], ["O", 0.1403, 0.9944, 0.2906], ["O", 0.636, 0.0475, 0.9056], ["N", 0.7428, 0.0634, 0.1793], ["O", 0.0188, 0.2221, 0.7405], ["Al", 0.8858, 0.7415, 0.7897], ["Al", 0.5066, 0.3295, 0.6521], ["O", 0.4551, 0.5909, 0.4176], ["O", 0.4344, 0.1516, 0.8762], ["Al", 0.3169, 0.4911, 0.6641], ["La", 0.7462, 0.5004, 0.6954], ["La", 0.8794, 0.3545, 0.0692], ["La", 0.1095, 0.211, 0.3422], ["O", 0.9781, 0.8128, 0.8905], ["La", 0.1645, 0.7227, 0.8329], ["O", 0.8033, 0.1213, 0.753], ["O", 0.9116, 0.8846, 0.4362]]}, "structure_after_r2scan": {"lattice_angstrom": [[11.898, -0.48, 0.098], [-0.48, 11.637, 0.124], [0.098, 0.124, 11.381]], "sites_fractional": [["La", 0.3511, 0.4166, 0.3697], ["Al", 0.3007, 0.117, 0.5252], ["La", 0.0912, 0.8685, 0.5391], ["O", 0.2163, 0.7715, 0.6547], ["Al", 0.7126, 0.5801, 0.9326], ["O", 0.9958, 0.7117, 0.675], ["Al", 0.8763, 0.5044, 0.3651], ["La", 0.4245, 0.5107, 0.9105], ["O", 0.9247, 0.1628, 0.2442], ["O", 0.4934, 0.8358, 0.3822], ["O", 0.9851, 0.9691, 0.1011], ["La", 0.6152, 0.2536, 0.9242], ["La", 0.3317, 0.2213, 0.0755], ["O", 0.5715, 0.8909, 0.0698], ["O", 0.4113, 0.5678, 0.2017], ["O", 0.3149, 0.665, 0.9812], ["O", 0.6958, 0.9653, 0.2787], ["N", 0.4014, 0.1696, 0.6381], ["Al", 0.6535, 0.8169, 0.656], ["La", 0.1061, 0.0092, 0.909], ["Al", 0.0942, 0.9487, 0.2023], ["Al", 0.704, 0.9559, 0.1213], ["O", 0.5979, 0.6513, 0.9928], ["O", 0.7647, 0.8204, 0.096], ["La", 0.7499, 0.7098, 0.4226], ["O", 0.2146, 0.1792, 0.8691], ["O", 0.2507, 0.9024, 0.8808], ["Al", 0.6227, 0.7555, 0.0972], ["La", 0.5986, 0.0943, 0.6352], ["O", 0.1219, 0.6874, 0.4308], ["O", 0.1695, 0.5174, 0.7508], ["La", 0.3628, 0.9809, 0.2871], ["O", 0.8111, 0.6241, 0.8237], ["N", 0.3621, 0.3663, 0.7567], ["O", 0.0462, 0.461, 0.0406], ["O", 0.8662, 0.3682, 0.624], ["Al", 0.0291, 0.1308, 0.6376], ["O", 0.198, 0.3529, 0.2343], ["Al", 0.168, 0.454, 0.1244], ["La", 0.3896, 0.8011, 0.5763], ["O", 0.5429, 0.0659, 0.4202], ["O", 0.7889, 0.5529, 0.0602], ["O", 0.0115, 0.9979, 0.7142], ["N", 0.636, 0.6696, 0.5946], ["La", 0.0548, 0.5528, 0.5721], ["Al", 0.6026, 0.9378, 0.4019], ["O", 0.7213, 0.2688, 0.4489], ["O", 0.0871, 0.7967, 0.1978], ["O", 0.952, 0.6013, 0.2658], ["O", 0.6047, 0.286, 0.7171], ["Al", 0.0918, 0.6704, 0.2839], ["La", 0.9229, 0.7222, 0.0827], ["O", 0.2161, 0.0326, 0.1496], ["O", 0.4802, 0.3629, 0.0362], ["O", 0.6042, 0.6955, 0.24], ["O", 0.2961, 0.9648, 0.4895], ["O", 0.6932, 0.3209, 0.1187], ["N", 0.5403, 0.4293, 0.5436], ["O", 0.1839, 0.5916, 0.1931], ["La", 0.8697, 0.0086, 0.3921], ["Al", 0.5069, 0.5792, 0.562], ["O", 0.865, 0.5738, 0.5009], ["O", 0.2586, 0.4098, 0.0115], ["Al", 0.4627, 0.7022, 0.3007], ["La", 0.6299, 0.1772, 0.2524], ["Al", 0.3416, 0.2048, 0.7864], ["O", 0.5352, 0.3471, 0.3136], ["O", 0.9433, 0.1675, 0.5102], ["O", 0.6935, 0.9072, 0.5168], ["O", 0.2344, 0.4461, 0.53], ["O", 0.7807, 0.838, 0.7407], ["O", 0.3587, 0.7777, 0.2191], ["Al", 0.3147, 0.6602, 0.1346], ["La", 0.1168, 0.3464, 0.8762], ["Al", 0.9193, 0.1016, 0.1036], ["La", 0.8032, 0.0103, 0.8529], ["O", 0.3034, 0.1932, 0.3856], ["O", 0.4674, 0.1142, 0.1655], ["O", 0.1552, 0.1302, 0.5591], ["La", 0.6002, 0.4839, 0.1636], ["N", 0.5248, 0.8846, 0.7043], ["O", 0.8266, 0.3308, 0.8715], ["O", 0.9989, 0.1922, 0.0], ["O", 0.6274, 0.472, 0.8663], ["O", 0.9471, 0.3812, 0.3923], ["Al", 0.8691, 0.2692, 0.7426], ["Al", 0.6319, 0.384, 0.4245], ["Al", 0.864, 0.2906, 0.4922], ["La", 0.4584, 0.9432, 0.8971], ["O", 0.7271, 0.4883, 0.3432], ["O", 0.398, 0.5922, 0.6711], ["O", 0.0702, 0.9987, 0.3453], ["O", 0.6242, 0.0589, 0.8474], ["N", 0.7717, 0.0843, 0.0564], ["O", 0.0127, 0.2427, 0.7343], ["Al", 0.8928, 0.7492, 0.7746], ["Al", 0.4765, 0.3213, 0.6521], ["O", 0.4372, 0.6176, 0.4318], ["O", 0.425, 0.1507, 0.9019], ["Al", 0.2905, 0.4751, 0.6698], ["La", 0.7212, 0.4874, 0.6817], ["La", 0.8775, 0.3537, 0.0683], ["La", 0.1048, 0.2087, 0.3569], ["O", 0.981, 0.797, 0.8961], ["La", 0.1716, 0.7168, 0.8376], ["O", 0.7976, 0.1398, 0.7032], ["O", 0.9073, 0.8334, 0.4357]]}, "run_times": ["r²SCAN and HSE06 on the channel's crystal in our DFT code (4 atoms): 11 s on 16 vCPUs (Intel Xeon).", "melt, quench and vibrations of the glass with PET-MAD, 6 runs (107 atoms): 2,384 to 3,358 s each on 4 vCPUs (AMD EPYC).", "r²SCAN relaxation of the glass in our DFT code, 6 runs (107 atoms): 308 to 1,019 s each on 16 vCPUs (AMD EPYC, Intel Xeon).", "levels of the glass in our DFT code, once with HSE06 and twice with dielectric-dependent PBE0, 6 runs (107 atoms): 234 to 487 s each on 16 vCPUs (AMD EPYC, Intel Xeon).", "melt and quench of the insulator on the channel with PET-MAD, 10 runs (288 atoms): 807 to 1,651 s each on 16 vCPUs (AMD EPYC, Intel Xeon).", "r²SCAN relaxation of the stack in our DFT code, 10 runs (378 atoms): 453 to 1,351 s each on 16 vCPUs (AMD EPYC, Intel Xeon)."]}